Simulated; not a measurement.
{"formula": "C15H13BrO5S", "space_group": "P-1", "property": "electric field gradients and quadrupole couplings", "method": {"name": "r²SCAN+rVV10", "program": "dft", "known_error": "In our tests on 74 crystals, 83 quadrupole couplings of various elements lay typically 10% from the measured ones, and within 25% four times in five, though small ones can be far off."}, "notes": ["The gradients are for atoms at rest. Vzz is the tensor's principal value of largest size. A coupling is the size of eQVzz/h, for the isotope's tabulated quadrupole moment Q (Stone, IAEA, INDC(NDS)-0833, 2021). A site's number counts its element's sites in the structure's order.", "Our tests had no ²H. Where water or a CH₃, NH₃ or NH₄ group turns, a measured coupling is an average, and can be far smaller.", "The remaining notes are on the crystal's structure and ground state.", "In a crystal of molecules, the gap in r²SCAN+rVV10 was typically 35 to 45% narrower than by G₀W₀ in our tests."], "caution": "Some of these results are doubtful; see the notes after them.", "structure": {"cell": {"a": 7.539, "b": 8.887, "c": 11.283, "alpha": 72.82, "beta": 89.54, "gamma": 79.66}, "sites": [["C", "2i", 0.0063, 0.3324, 0.1086], ["C", "2i", 0.1025, 0.8348, 0.7127], ["C", "2i", 0.138, 0.7119, 0.6578], ["C", "2i", 0.1446, 0.9848, 0.6498], ["C", "2i", 0.2142, 0.7414, 0.5423], ["C", "2i", 0.2209, 0.0117, 0.5342], ["C", "2i", 0.2332, 0.9603, 0.0118], ["C", "2i", 0.2477, 0.1736, 0.4625], ["C", "2i", 0.2578, 0.8875, 0.4799], ["C", "2i", 0.2802, 0.8178, 0.1063], ["C", "2i", 0.3231, 0.9809, 0.9013], ["C", "2i", 0.4168, 0.6956, 0.0922], ["C", "2i", 0.4598, 0.8623, 0.8842], ["C", "2i", 0.4703, 0.5433, 0.1954], ["C", "2i", 0.5051, 0.7208, 0.9807], ["H", "2i", 0.0571, 0.3195, 0.0209], ["H", "2i", 0.1058, 0.3709, 0.1577], ["H", "2i", 0.1199, 0.58, 0.9081], ["H", "2i", 0.1055, 0.5952, 0.7027], ["H", "2i", 0.1284, 0.0545, 0.0236], ["H", "2i", 0.2112, 0.8011, 0.1927], ["H", "2i", 0.1885, 0.2705, 0.5012], ["H", "2i", 0.3158, 0.9098, 0.3897], ["H", "2i", 0.3555, 0.4845, 0.2264], ["H", "2i", 0.3878, 0.3725, 0.0304], ["H", "2i", 0.4273, 0.5412, 0.8323], ["H", "2i", 0.471, 0.1202, 0.2021], ["H", "2i", 0.4761, 0.4325, 0.7238], ["O", "2i", 0.0246, 0.8223, 0.822], ["O", "2i", 0.0968, 0.1071, 0.7033], ["O", "2i", 0.1574, 0.2818, 0.8181], ["O", "2i", 0.3238, 0.202, 0.3651], ["O", "2i", 0.4004, 0.1787, 0.6953], ["S", "2i", 0.2552, 0.1539, 0.7774], ["Br", "2i", 0.2486, 0.5753, 0.4668]], "relaxed_in": "r²SCAN+rVV10", "starting_structure": "a measured one from the Crystallography Open Database"}, "values": {"sites": {"C1": {"Vzz_1e21_V_per_m2": 4.66, "asymmetry": 0.12}, "C2": {"Vzz_1e21_V_per_m2": -3.03, "asymmetry": 0.19}, "C3": {"Vzz_1e21_V_per_m2": 1.91, "asymmetry": 0.35}, "C4": {"Vzz_1e21_V_per_m2": 3.27, "asymmetry": 0.86}, "C5": {"Vzz_1e21_V_per_m2": -3.29, "asymmetry": 0.55}, "C6": {"Vzz_1e21_V_per_m2": 2.2, "asymmetry": 0.19}, "C7": {"Vzz_1e21_V_per_m2": 3.2, "asymmetry": 0.25}, "C8": {"Vzz_1e21_V_per_m2": 5.18, "asymmetry": 0.24}, "C9": {"Vzz_1e21_V_per_m2": 2.48, "asymmetry": 0.33}, "C10": {"Vzz_1e21_V_per_m2": 2.87, "asymmetry": 0.02}, "C11": {"Vzz_1e21_V_per_m2": -2.17, "asymmetry": 0.6}, "C12": {"Vzz_1e21_V_per_m2": 3.71, "asymmetry": 0.14}, "C13": {"Vzz_1e21_V_per_m2": 3.36, "asymmetry": 0.27}, "C14": {"Vzz_1e21_V_per_m2": 0.86, "asymmetry": 0.33}, "C15": {"Vzz_1e21_V_per_m2": 2.58, "asymmetry": 0.19}, "H1": {"Vzz_1e21_V_per_m2": 2.69, "asymmetry": 0.11, "isotope": "2H", "quadrupole_coupling_size_MHz": 0.186, "highest_NQR_line_MHz": 0.144}, "H2": {"Vzz_1e21_V_per_m2": 2.66, "asymmetry": 0.08, "isotope": "2H", "quadrupole_coupling_size_MHz": 0.184, "highest_NQR_line_MHz": 0.142}, "H3": {"Vzz_1e21_V_per_m2": 2.69, "asymmetry": 0.1, "isotope": "2H", "quadrupole_coupling_size_MHz": 0.186, "highest_NQR_line_MHz": 0.144}, "H4": {"Vzz_1e21_V_per_m2": 2.82, "asymmetry": 0.09, "isotope": "2H", "quadrupole_coupling_size_MHz": 0.195, "highest_NQR_line_MHz": 0.151}, "H5": {"Vzz_1e21_V_per_m2": 2.87, "asymmetry": 0.04, "isotope": "2H", "quadrupole_coupling_size_MHz": 0.198, "highest_NQR_line_MHz": 0.151}, "H6": {"Vzz_1e21_V_per_m2": 2.82, "asymmetry": 0.06, "isotope": "2H", "quadrupole_coupling_size_MHz": 0.195, "highest_NQR_line_MHz": 0.149}, "H7": {"Vzz_1e21_V_per_m2": 2.49, "asymmetry": 0.06, "isotope": "2H", "quadrupole_coupling_size_MHz": 0.172, "highest_NQR_line_MHz": 0.131}, "H8": {"Vzz_1e21_V_per_m2": 2.83, "asymmetry": 0.06, "isotope": "2H", "quadrupole_coupling_size_MHz": 0.196, "highest_NQR_line_MHz": 0.15}, "H9": {"Vzz_1e21_V_per_m2": 2.78, "asymmetry": 0.01, "isotope": "2H", "quadrupole_coupling_size_MHz": 0.192, "highest_NQR_line_MHz": 0.145}, "H10": {"Vzz_1e21_V_per_m2": 2.9, "asymmetry": 0.07, "isotope": "2H", "quadrupole_coupling_size_MHz": 0.201, "highest_NQR_line_MHz": 0.154}, "H11": {"Vzz_1e21_V_per_m2": 2.85, "asymmetry": 0.04, "isotope": "2H", "quadrupole_coupling_size_MHz": 0.197, "highest_NQR_line_MHz": 0.149}, "H12": {"Vzz_1e21_V_per_m2": 2.73, "asymmetry": 0.06, "isotope": "2H", "quadrupole_coupling_size_MHz": 0.189, "highest_NQR_line_MHz": 0.145}, "H13": {"Vzz_1e21_V_per_m2": 2.74, "asymmetry": 0.02, "isotope": "2H", "quadrupole_coupling_size_MHz": 0.189, "highest_NQR_line_MHz": 0.143}, "O1": {"Vzz_1e21_V_per_m2": 17.5, "asymmetry": 0.68, "isotope": "17O", "quadrupole_coupling_size_MHz": 10.8, "highest_NQR_line_MHz": 3.03}, "O2": {"Vzz_1e21_V_per_m2": 17.0, "asymmetry": 0.99, "isotope": "17O", "quadrupole_coupling_size_MHz": 10.5, "highest_NQR_line_MHz": 2.78}, "O3": {"Vzz_1e21_V_per_m2": 11.8, "asymmetry": 0.08, "isotope": "17O", "quadrupole_coupling_size_MHz": 7.28, "highest_NQR_line_MHz": 2.18}, "O4": {"Vzz_1e21_V_per_m2": -18.1, "asymmetry": 0.34, "isotope": "17O", "quadrupole_coupling_size_MHz": 11.2, "highest_NQR_line_MHz": 3.29}, "O5": {"Vzz_1e21_V_per_m2": 11.1, "asymmetry": 0.2, "isotope": "17O", "quadrupole_coupling_size_MHz": 6.9, "highest_NQR_line_MHz": 2.05}, "S": {"Vzz_1e21_V_per_m2": 8.55, "asymmetry": 0.13, "isotope": "33S", "quadrupole_coupling_size_MHz": 14.3, "highest_NQR_line_MHz": 7.19}, "Br": {"Vzz_1e21_V_per_m2": 76.3, "asymmetry": 0.1, "Vzz_axis": "towards a neighbouring C", "isotope": "79Br", "quadrupole_coupling_size_MHz": 569, "highest_NQR_line_MHz": 285}}}, "ground_state": {"method": "r²SCAN+rVV10", "program": "dft", "energy_above_hull_meV_per_atom": 276, "magnetic_order": "none"}, "notes_on_the_results": {"notes": ["By Löwdin's projections, Br's p orbital along the axis of Vzz holds 1.19 electrons, and the two across it 1.94 each on average. These counts move charge from anions to cations, so they compare only between sites with like neighbours, and to about 0.03 electron. In our tests such counts followed large changes of a gradient, but not always those of about 10%.", "Where the asymmetry is near 1, Vzz's sign and axis say little.", "The remaining notes are on the crystal's structure and ground state.", "Its volume ends 6% smaller than in the measured structure from which it began. The calculation leaves out thermal and zero-point expansion."]}, "run_times": {"this_property": ["r²SCAN+rVV10 single point with electric field gradients (70 atoms, 60 k-points): 30 s on 16 vCPUs (Intel Xeon).", "r²SCAN+rVV10 single point (70 atoms, 60 k-points): 50 s on 16 vCPUs (Intel Xeon).", "Together these used 21 vCPU-minutes."]}}